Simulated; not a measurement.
{"formula": "PdSO4", "space_group": "C2/c", "property": "point defect", "of": {"defect": "Co on Pd's site"}, "method": {"name": "r²SCAN supercell at one k-point, searched from several starting structures in PBEsol, corrected for its size, and set against HSE06's band edges", "program": "VASP 6.6.1, with our DFT code for the band edges and the permittivity, and pydefect 0.10.1 for the correction", "known_error": "Twenty-nine levels of Ti to Cu, nearly all in tetrahedral semiconductors, were 0.2 eV from measured ones on average, but both in gaps of over 3.5 eV were 0.8 too high; formation energies were 0.5 eV off for Schottky and Frenkel pairs, nearly all in halides, and a like calculation of neutral oxygen vacancies was 0.8 eV off."}, "notes": ["Charges from +3 to −1 were calculated, in a supercell of 48 atoms whose images lie 9.6 Å apart. There, at one mean-value k-point, away from Γ, VASP relaxed 24 defect structures with PBEsol, and then, with r²SCAN, the best at each charge that the defect held. A relaxation stops, often at its first step in the second functional, once it is predicted to gain under 4 meV more in the first or 8 meV in the second, and that gain is counted. One that runs out of steps may have up to 50 meV left. The size correction (after Kumagai and Oba) uses a static permittivity of 5.1 to 6.4 by axis.", "O₂ is taken as no richer than at 1000 K and 1 bar, and all else is at 0 K.", "Only the nearest neighbours are listed, so longer bonds may be left out. In such a compound of Pd, HSE06's gap may be too wide as well as too narrow, and the levels' depths err with it. The edges' error also passes into the formation energies of charged states, and of those with a shallow or localised carrier.", "The remaining notes are on the crystal's structure and ground state.", "In our tests on compounds of Rh, Ir, Pd, Pt or Au with oxygen or a halogen, the gap in r²SCAN was typically 30 to 50% narrower than HSE06's, which may itself be too wide."], "caution": "Some of these results are doubtful; see the notes after them.", "values": {"host_band_gap_eV": 3.15, "stable_charges": [0], "further_charges_may_be_stable": true, "transition_levels": [], "formation_energy_with_fermi_level_at_valence_band_top_eV": {"0": 0.53, "-1": 4.47}, "formation_energy_with_fermi_level_in_mid_gap_eV": 0.53, "growth_for_these_energies": {"favours_the_defect": "most", "chemical_potentials_from_elements_at_0_K_eV": {"Co": -2.09, "Pd": 0.0}, "in_equilibrium_with": ["solid CoSO₄ from the Materials Project"]}, "unpaired_electrons": {"0": 3}}, "structure": {"cell": {"a": 7.471, "b": 6.02, "c": 7.691, "beta": 99.67}, "sites": [["Pd", "4c", 0.25, 0.25, 0], ["S", "4e", 0, 0.0779, 0.25], ["O", "8f", 0.0135, 0.2173, 0.0932], ["O", "8f", 0.1682, 0.0577, 0.7856]], "relaxed_in": "r²SCAN", "starting_structure": "a calculated one from the Materials Project"}, "ground_state": {"method": "r²SCAN", "program": "our DFT code", "energy_above_hull_meV_per_atom": 9, "magnetic_order": "none"}, "notes_on_the_results": {"notes": ["Aligned by the mean electrostatic potential, HSE06's valence-band top lies 1.03 eV below r²SCAN's, and its conduction-band bottom 0.70 eV above r²SCAN's, whose gap is 1.43 eV with the supercell's settings. Unless it is said below, a deep level stays put while those edges move, so its depth changes by that edge's shift.", "The defect is neutral at every Fermi level, with no level in the gap.", "At a charge of 0, with three unpaired electrons and 92% of the atoms' spin on one Co, it has 4 O at 1.97 to 2.00 Å, where Pd had 4 O at 2.02 Å.", "Where Co has a partly filled d or f shell, its levels are less sure, since r²SCAN misplaces such a shell. At a charge of −1 a state with four unpaired electrons lay lowest in PBEsol, but had some of its charge in a band. So the one that was kept, with no unpaired electrons, may be an excited state, and that charge more stable than it seems.", "The remaining notes are on the crystal's structure and ground state.", "The crystal lies 9 meV per atom above another structure of this formula, one from OQMD in space group P4_2/m."]}, "run_times": {"this_property": ["Our DFT code, r²SCAN single point (12 atoms, 63 k-points): 6 s on 4 vCPUs (Intel Xeon Platinum 8488C).", "Our DFT code, HSE06 single point (12 atoms, 108 k-points): 41 s on 16 vCPUs (Intel Xeon).", "Our DFT code, r²SCAN single point with band energies (12 atoms, 108 k-points, bands at 4 k-points): 6 s on 4 vCPUs (AMD EPYC 9R45).", "Our DFT code, r²SCAN DFPT Γ-point phonons, permittivity and Born charges with their ground state (12 atoms, 147 k-points, further k-points of its own for the field's response): 6.8 min on 4 vCPUs (AMD EPYC 7R43).", "pydefect, finite-size charge corrections, 25 runs: 1 to 4 s each on 4 vCPUs (AMD EPYC), summing to 62 s.", "Its runs, timed or not, include those on the perfect crystal, and any on an element, but not those behind its hull of competing phases."]}}